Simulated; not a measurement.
{"formula": "Cu2GeSe3", "space_group": "Imm2", "property": "phonon-limited electrical resistivity", "method": {"name": "An attempt at harmonic phonons and their coupling to the electrons by linear response in r²SCAN, without spin–orbit coupling, and then at the Boltzmann equation, whose result our own script scales to the converged plasma energy", "program": "dft"}, "notes": ["The DFT code relaxed the crystal again in r²SCAN, where its volume is the same. Linear response gave its harmonic phonons and their coupling to the electrons, on a mesh that stands for a supercell 12 Å wide. The electrons' smearing of 0.4 eV, with which the phonons were calculated, can hide a weak charge-density wave. For the sums over the Fermi surface, the phonons and their coupling were interpolated onto a much denser mesh.", "The remaining notes are on the crystal's structure and ground state.", "r²SCAN puts Cu's and Ag's filled d levels too high, so such a compound's gap is typically 0.6 to 1.1 eV too narrow, and can close."], "caution": "Some of these results are doubtful; see the notes after them.", "values": {"resistivity_300K_microohm_cm": null}, "structure": {"cell": {"a": 3.986, "b": 11.727, "c": 5.537}, "sites": [["Cu", "4d", 0, 0.3327, 0], ["Ge", "2a", 0, 0, 0.0293], ["Se", "2b", 0, 0.5, 0.255], ["Se", "4d", 0, 0.1699, 0.2629]], "relaxed_in": "r²SCAN", "starting_structure": "a calculated one from the Materials Project"}, "ground_state": {"method": "r²SCAN", "program": "dft", "energy_above_hull_meV_per_atom": 12, "magnetic_order": "none"}, "notes_on_the_results": {"notes": ["No value is given. It is a semimetal or a poor metal, with a plasma energy of 1.2 eV in r²SCAN, whose few carriers depend too much on the functional and the mesh.", "The run's numbers follow all the same. They may be far off.", "By the Boltzmann equation, phonons give a perfect crystal 123 μΩ cm at 300 K, as the inverse of its mean conductivity. It is 71.3 along a, 239 along b and 164 along c.", "Carriers, in r²SCAN: a plasma energy of 1.17 eV, 0.12 states per eV per atom at the Fermi level, and a root mean square speed of 0.30 × 10⁶ m/s. The plasma energy is a root mean square over directions. It is 1.60 along a, 0.827 along b and 0.927 along c.", "Scattering: λ = 0.13, and λ_tr = 0.16 with each collision counted by how much it turns the current. Half of λ_tr comes from phonons under 9.4 meV. The lifetime, by Drude's formula, is 29.1 fs.", "In μΩ cm, the resistivity is 1207 λ_tr over the square of the plasma energy in eV, times 0.96 for how fully 300 K excites the phonons, and times 0.91 for the rest: the current favours the states that scatter least, and the bands change within kT of the Fermi level. With only the temperature and the phonons' excitation changed, as in Ziman's formula, it rises by 0.358% per K at 300 K, and falls to 22 μΩ cm at 77 K, where that formula errs high. Half of the resistivity at 77 K comes from phonons under 7.3 meV.", "The mean free path, weighted by the current, is 11.4 nm. A square wire 8 nm wide along a, the best of three directions at right angles, would have 118 μΩ cm, if its walls scatter every electron diffusely. Wires in other directions may differ: in our two tests on cubic metals, they gave up to 7% more in NiAl, and about twice as much in ReO₃.", "By Drude's formula, the resistivity is scaled from the plasma energy on the Fermi surface's mesh to the converged one. The mean free path isn't scaled, and its change with the mesh isn't given. With an eighth of the points on the mesh for the Fermi surface, the resistivity comes out within 1%, and changes by up to 2% along single directions, and the wire's differs by 2%. The density of states on the mesh for the Fermi surface is 3% below the converged one, so λ is probably about as much too low. The figure that is given for the states at the Fermi level is the converged one, and not the mesh's. The phonons' own mesh wasn't refined. The phonons were calculated directly at none of the wavevectors that would double the primitive cell, so an instability there could be missed."], "on_the_method": {"known_error": "In our tests it gave 0.35 to 1.6 times the measured resistivities of 37 compounds, and typically 0.85 times. Those runs had passed the checks that this one failed."}}, "run_times": {"this_property": ["r²SCAN single point, 2 runs (6 atoms): 10 s (64 k-points) and 30 s (648 k-points) on 4 vCPUs (AMD EPYC).", "r²SCAN relaxation (6 atoms, 320 k-points, 2 steps): 22 s on 4 vCPUs (AMD EPYC).", "r²SCAN DFPT electron–phonon coupling with its ground state, Boltzmann resistivity and Eliashberg equations (6 atoms, 243 k-points, 9-point q-mesh, 4,608-point fine k- and q-mesh): 48 min on 60 vCPUs (Intel Xeon).", "Together these used 48 vCPU-hours."]}}